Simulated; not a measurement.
{"formula": "NdSbO4", "space_group": "P2_1/c", "property": "phonon spectrum", "method": {"name": "harmonic phonons by finite displacements in r²SCAN", "program": "Our DFT code for the forces and phonopy 4.13 for the interpolation, with our own scripts for the force constants and sums", "known_error": "In our tests of r²SCAN on insulators without moments, the highest optical frequency at Γ, without any longitudinal shift, was typically 1.3% from the measured one (91 crystals) and the entropy at 298 K 1.2% (62), with nine in ten within about 6 and 4%, but one soft polar mode was 30% too low."}, "notes": ["The force constants are from frozen waves at 8 distinct wavevectors, on a superlattice that is at least 11 Å across.", "The LO–TO splitting is from Born charges and ε∞ found by perturbation theory in our DFT code with r²SCAN.", "The optical frequencies at Γ are without the shift of the longitudinal modes.", "The sums over the modes are given whether or not the crystal survives to each temperature, and leave out anharmonicity and thermal expansion.", "The sums also lack the part of the 4f electrons that are held in the core.", "An instability between the calculated wavevectors could be missed, as could a weak one to a uniform strain.", "The Debye temperature is that of a Debye spectrum with the same mean frequency, and can lie far from the usual one, which rests on the sound waves.", "The dispersion's lines are in the reciprocal axes of the conventional cell, and run from Γ up to the wave that doubles the primitive cell. A point with * is interpolated, which is least sure for the lowest branches, and can make a real mode imaginary. At ζ = 0 the longitudinal modes have their shift for that direction.", "Wavevectors q are in the reciprocal axes of the conventional cell.", "Our tests of these vibrations against measurement had no crystal with a partly filled 4f shell in the core.", "The values leave out spin–orbit coupling.", "The remaining notes are on the crystal's structure and ground state.", "Nd is calculated as trivalent, with its 4f electrons held in the core, so their moment and levels are left out. Its PAW file is pslibrary's, regenerated with an added f projector that was set by agreement with VASP.", "The gap in r²SCAN is usually too narrow, but the 4f levels that are left out, above all Pr's and Tb's, can really lie inside a wide gap, and make the real one narrower still.", "The ground state's values with spin–orbit coupling are our DFT code's without it, plus the changes that VASP finds in r²SCAN, since our DFT code can't add it with our PAW files that hold 4f electrons in the core."], "caution": "The crystal's structure or ground state is in some doubt; see the notes after the results.", "structure": {"cell": {"a": 7.678, "b": 5.52, "c": 7.675, "beta": 100.36}, "sites": [["Nd", "4e", 0.1508, 0.2258, 0.3994], ["Sb", "4e", 0.3365, 0.7317, 0.1987], ["O", "4e", 0.1203, 0.5237, 0.1735], ["O", "4e", 0.1729, 0.5032, 0.6298], ["O", "4e", 0.3325, 0.6417, 0.9452], ["O", "4e", 0.4398, 0.0886, 0.7968]], "relaxed_in": "r²SCAN", "starting_structure": "a calculated one from the Materials Project"}, "values": {"has_imaginary_modes": false, "highest_frequency_cm-1": 777, "optical_frequencies_at_gamma_cm-1": [65, 85, 97, 102, 106, 111, 138, 142, 146, 148, 149, 152, 159, 169, 171, 183, 189, 190, 212, 215, 220, 223, 226, 231, 271, 272, 278, 278, 292, 297, 304, 309, 313, 332, 336, 346, 356, 367, 373, 375, 377, 405, 410, 427, 433, 436, 441, 457, 457, 474, 491, 514, 530, 538, 550, 558, 566, 602, 614, 654, 665, 676, 677, 680, 697, 720, 739, 758, 759], "highest_longitudinal_frequency_at_gamma_cm-1": 777, "frequencies_at_zone_boundary_cm-1": {"q = (1/2, 0, 0)": [14, 55, 68, 75, 96, 97, 105, 113, 124, 125, 138, 138, 147, 151, 157, 160, 160, 174, 184, 190, 196, 216, 216, 217, 227, 230, 232, 267, 280, 282, 282, 287, 291, 294, 307, 323, 337, 344, 351, 355, 359, 361, 377, 378, 414, 425, 428, 441, 444, 458, 461, 477, 486, 491, 519, 523, 545, 561, 572, 576, 585, 633, 656, 670, 672, 682, 686, 719, 719, 757, 760, 762], "q = (0, 0, 1/2)": [54, 54, 82, 82, 89, 89, 109, 109, 125, 125, 133, 133, 159, 159, 164, 164, 174, 174, 187, 187, 191, 191, 208, 208, 234, 234, 244, 244, 266, 266, 284, 284, 293, 293, 327, 327, 336, 336, 355, 355, 368, 368, 405, 405, 421, 421, 430, 430, 449, 449, 453, 453, 485, 485, 541, 541, 554, 554, 562, 562, 615, 615, 661, 661, 675, 675, 694, 694, 754, 754, 759, 759], "q = (1/2, 0, 1/2)": [62, 62, 92, 92, 97, 97, 108, 108, 121, 121, 132, 132, 151, 151, 168, 168, 182, 182, 187, 187, 195, 195, 207, 207, 231, 231, 240, 240, 270, 270, 281, 281, 295, 295, 328, 328, 338, 338, 346, 346, 367, 367, 403, 403, 409, 409, 429, 429, 442, 442, 481, 481, 484, 484, 529, 529, 538, 538, 586, 586, 618, 618, 640, 640, 682, 682, 698, 698, 753, 753, 758, 758], "q = (0, 1/2, 0)": [72, 72, 83, 83, 106, 106, 112, 112, 118, 118, 124, 124, 142, 142, 166, 166, 171, 171, 185, 185, 201, 201, 223, 223, 227, 227, 232, 232, 267, 267, 305, 305, 309, 309, 325, 325, 332, 332, 349, 349, 379, 379, 403, 403, 417, 417, 426, 426, 448, 448, 459, 459, 496, 496, 526, 526, 558, 558, 571, 571, 625, 625, 655, 655, 683, 683, 690, 690, 738, 738, 761, 761], "q = (0, 1/2, 1/2)": [75, 75, 79, 79, 99, 99, 117, 117, 127, 127, 134, 134, 158, 158, 159, 159, 182, 182, 187, 187, 204, 204, 214, 214, 217, 217, 246, 246, 263, 263, 304, 304, 315, 315, 322, 322, 334, 334, 337, 337, 381, 381, 400, 400, 409, 409, 424, 424, 449, 449, 451, 451, 508, 508, 512, 512, 571, 571, 574, 574, 625, 625, 645, 645, 680, 680, 680, 680, 753, 753, 760, 760], "q = (1/2, 1/2, 0)": [77, 77, 80, 80, 109, 109, 110, 110, 118, 118, 119, 119, 149, 149, 167, 167, 176, 176, 184, 184, 206, 206, 221, 221, 232, 232, 244, 244, 264, 264, 301, 301, 307, 307, 314, 314, 328, 328, 357, 357, 370, 370, 404, 404, 420, 420, 424, 424, 442, 442, 472, 472, 513, 513, 517, 517, 540, 540, 568, 568, 639, 639, 661, 661, 679, 679, 686, 686, 737, 737, 762, 762], "q = (1/2, 1/2, 1/2)": [78, 78, 81, 81, 101, 101, 114, 114, 135, 135, 141, 141, 159, 159, 162, 162, 182, 182, 187, 187, 204, 204, 207, 207, 229, 229, 245, 245, 266, 266, 304, 304, 308, 308, 318, 318, 334, 334, 339, 339, 382, 382, 383, 383, 414, 414, 418, 418, 448, 448, 470, 470, 509, 509, 515, 515, 564, 564, 576, 576, 630, 630, 636, 636, 678, 678, 684, 684, 756, 756, 756, 756]}, "dispersion_cm-1": {"(ζ, 0, 0)": {"ζ = 0": [0, 0, 0, 65, 85, 97, 102, 106, 127, 138, 142, 146, 149, 152, 159, 169, 171, 175, 183, 189, 190, 212, 215, 220, 223, 226, 231, 271, 276, 278, 278, 292, 297, 309, 313, 317, 331, 336, 346, 356, 367, 373, 375, 377, 410, 421, 427, 436, 441, 457, 457, 474, 478, 491, 524, 530, 538, 558, 566, 602, 613, 614, 654, 671, 676, 677, 680, 719, 720, 758, 759, 761], "ζ = 1/4*": [6, 32, 61, 73, 85, 86, 106, 111, 130, 131, 137, 140, 148, 157, 160, 164, 166, 177, 179, 188, 193, 214, 218, 220, 225, 228, 230, 270, 277, 278, 281, 291, 294, 300, 310, 325, 328, 344, 345, 357, 363, 367, 376, 377, 412, 423, 428, 438, 442, 458, 460, 476, 477, 491, 523, 537, 540, 543, 578, 587, 597, 625, 655, 671, 676, 680, 682, 719, 720, 757, 759, 762], "ζ = 1/2": [14, 55, 68, 75, 96, 97, 105, 113, 124, 125, 138, 138, 147, 151, 157, 160, 160, 174, 184, 190, 196, 216, 216, 217, 227, 230, 232, 267, 280, 282, 282, 287, 291, 294, 307, 323, 337, 344, 351, 355, 359, 361, 377, 378, 414, 425, 428, 441, 444, 458, 461, 477, 486, 491, 519, 523, 545, 561, 572, 576, 585, 633, 656, 670, 672, 682, 686, 719, 719, 757, 760, 762]}, "(0, ζ, 0)": {"ζ = 0": [0, 0, 0, 65, 87, 97, 102, 106, 111, 138, 142, 146, 147, 149, 159, 165, 171, 178, 183, 189, 190, 215, 215, 220, 223, 226, 231, 271, 272, 278, 289, 292, 297, 304, 309, 325, 332, 336, 346, 356, 367, 375, 377, 389, 405, 422, 427, 433, 436, 457, 457, 457, 491, 514, 530, 538, 550, 556, 558, 567, 602, 630, 654, 665, 677, 680, 697, 720, 722, 739, 759, 777], "ζ = 1/4*": [34, 59, 73, 77, 95, 102, 104, 107, 121, 123, 129, 140, 141, 145, 160, 162, 172, 174, 185, 186, 195, 210, 213, 221, 224, 228, 236, 255, 265, 277, 296, 297, 306, 315, 319, 323, 328, 331, 350, 353, 368, 378, 386, 406, 408, 421, 427, 432, 442, 449, 456, 460, 483, 516, 528, 529, 554, 555, 566, 572, 605, 631, 653, 662, 679, 680, 695, 702, 734, 738, 758, 771], "ζ = 1/2": [72, 72, 83, 83, 106, 106, 112, 112, 118, 118, 124, 124, 142, 142, 166, 166, 171, 171, 185, 185, 201, 201, 223, 223, 227, 227, 232, 232, 267, 267, 305, 305, 309, 309, 325, 325, 332, 332, 349, 349, 379, 379, 403, 403, 417, 417, 426, 426, 448, 448, 459, 459, 496, 496, 526, 526, 558, 558, 571, 571, 625, 625, 655, 655, 683, 683, 690, 690, 738, 738, 761, 761]}, "(0, 0, ζ)": {"ζ = 0": [0, 0, 0, 65, 85, 97, 102, 106, 119, 138, 142, 146, 148, 149, 152, 159, 169, 171, 183, 189, 190, 212, 216, 220, 223, 230, 231, 271, 278, 278, 278, 292, 300, 309, 309, 313, 331, 336, 356, 367, 373, 375, 377, 404, 410, 427, 430, 436, 441, 457, 457, 458, 474, 491, 530, 538, 550, 558, 562, 566, 602, 614, 654, 676, 677, 680, 697, 720, 739, 744, 758, 759], "ζ = 1/4*": [31, 44, 64, 70, 84, 95, 106, 107, 118, 122, 138, 150, 155, 158, 162, 165, 168, 169, 177, 178, 192, 210, 212, 220, 224, 229, 236, 266, 270, 271, 283, 287, 291, 307, 312, 322, 332, 337, 358, 366, 367, 371, 388, 410, 410, 426, 429, 434, 446, 452, 454, 457, 479, 490, 533, 542, 552, 557, 562, 565, 599, 631, 642, 672, 675, 684, 692, 705, 745, 753, 758, 759], "ζ = 1/2": [54, 54, 82, 82, 89, 89, 109, 109, 125, 125, 133, 133, 159, 159, 164, 164, 174, 174, 187, 187, 191, 191, 208, 208, 234, 234, 244, 244, 266, 266, 284, 284, 293, 293, 327, 327, 336, 336, 355, 355, 368, 368, 405, 405, 421, 421, 430, 430, 449, 449, 453, 453, 485, 485, 541, 541, 554, 554, 562, 562, 615, 615, 661, 661, 675, 675, 694, 694, 754, 754, 759, 759]}}, "density_of_states": {"bin_width_cm-1": 40, "percent_of_modes": [0, 4, 8, 9, 9, 8, 5, 7, 7, 5, 7, 5, 3, 5, 3, 3, 5, 4, 4, 1]}, "mean_frequency_cm-1": 357, "mean_frequency_by_element_cm-1": {"Nd": 141, "Sb": 240, "O": 440}, "debye_temperature_of_the_mean_frequency_K": 685, "widest_gap_cm-1": 0, "zero_point_energy_meV_per_atom": 66.4, "vibrational_free_energy_meV_per_atom": {"50 K": 66, "100 K": 65, "200 K": 55, "298 K": 39, "600 K": -48, "1000 K": -219}, "vibrational_entropy_J_per_K_mol_atoms": {"50 K": 1.3, "100 K": 4.9, "200 K": 12.9, "298 K": 19.7, "600 K": 34.7, "1000 K": 46.8}, "isochoric_heat_capacity_J_per_K_mol_atoms": {"50 K": 3.0, "100 K": 7.9, "200 K": 15.1, "298 K": 19.1, "600 K": 23.1, "1000 K": 24.2}, "isochoric_specific_heat_at_298_K_J_per_g_K": 0.346, "mean_on_site_force_constant_N_per_m": {"Nd": 221, "Sb": 553, "O": 214}, "rms_displacement_along_one_axis_at_298_K_Å": {"Nd": 0.071, "Sb": 0.056, "O": 0.083}, "rms_displacement_along_one_axis_at_0_K_Å": {"Nd": 0.032, "Sb": 0.028, "O": 0.056}, "rms_displacement_by_axis_at_298_K_Å": {"Nd": {"a": 0.084, "b": 0.067, "c": 0.06}, "Sb": {"a": 0.058, "b": 0.058, "c": 0.052}, "O": {"a": 0.088, "b": 0.082, "c": 0.078}}}, "ground_state": {"method": "r²SCAN", "program": "our DFT code", "energy_above_hull_meV_per_atom": 0, "magnetic_order_without_4f_moments": "none"}, "notes_on_the_results": {"notes": ["The zone's boundary is listed only where a wave doubles the cell. The softest mode there has 48% of its kinetic energy on Nd, 32% on Sb and 20% on O. O moves furthest.", "The spectrum has no gap wider than 6 cm⁻¹.", "The remaining notes are on the crystal's structure and ground state.", "Learned potentials relaxed some other structures of this formula and put them higher, and DFT didn't calculate them, so one may still be lower."]}, "run_times": {"this_property": ["Our DFT code, r²SCAN single point (24 atoms, 64 k-points): 33 s on 4 vCPUs (AMD EPYC).", "Our DFT code, r²SCAN single point, 162 runs: from 13 s (24 atoms, 64 k-points) to 57 s (48 atoms, 32 k-points) on 16 vCPUs (AMD EPYC), summing to 99 min.", "Our DFT code, r²SCAN DFPT permittivity and Born charges with their ground state (24 atoms, 32 k-points, 256-point k-mesh for the field's response in a reduced basis): 4.2 min on 16 vCPUs (AMD EPYC).", "phonopy, phonon spectrum and thermal properties from given force constants (24 atoms): 14 s on 4 vCPUs (Intel Xeon).", "phonopy, phonon density of states from given force constants (24 atoms): 3 s on 4 vCPUs (AMD EPYC).", "phonopy, phonon dispersion from given force constants (24 atoms): 2 s on 4 vCPUs (Intel Xeon).", "Together these used 28 vCPU-hours."]}}